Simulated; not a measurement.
{"formula": "Nd2BiN", "space_group": "P4/nmm", "property": "Seebeck coefficient against doping and temperature", "of": {"carriers": "electrons"}, "method": {"name": "Boltzmann equation at a constant relaxation time, on HSE06's bands without spin–orbit coupling, as our own script fitted them to its levels and r²SCAN's", "program": "Our DFT code and BoltzTraP2 26.3.1", "known_error": "In our tests on five undoped semimetals at 300 K, it had the wrong sign in two, and missed the measured coefficients by 8 to 79 μV/K, while it gave another, Fe₂VAl, a false gap of about 1 eV. In later tests with our DFT code on ScAs and WSi₂, whose bands overlap by over 1 eV, it had the right signs, and missed their small coefficients by up to 7 μV/K. Our only test on a doped crystal whose bands overlap by over 0.1 eV in r²SCAN was Cu₃SbSe₄, which is really a semiconductor, and there it missed measured coefficients by up to 370 μV/K. Those tests were with spin–orbit coupling."}, "notes": ["BoltzTraP2 interpolated the bands from 496 k-points that symmetry leaves distinct, and misses further points near the edges by about 5 meV.", "Each mass is that of one parabolic band with as many electrons and the same conductivity or Seebeck coefficient. Those are of the electrons alone, and count the undoped crystal's own among them.", "While one sign of carrier conducts, the coefficient depends on how the relaxation time changes with energy, and not on its length. The second set of values has scattering in proportion to the density of states, which in doped crystals missed measurements by more, nearly always falling short, and sometimes had the wrong sign. Among undoped semimetals it had the measured sign in CoSi, NbP, NbAs, TaAs and ScAs, but on r²SCAN's bands not in Fe₂VAl.", "Doping only moves the Fermi level in the static crystal's bands, which is crude at 10²¹ per cm³. Phonon drag and polarons are left out, and whether the crystal can be so doped or so heated isn't calculated.", "The remaining notes are on the crystal's structure and ground state.", "Nd is calculated as trivalent, with its 4f electrons held in the core, so their moment and levels are left out. Its PAW file is pslibrary's, regenerated with an added f projector that was set by agreement with VASP.", "The ground state's values with spin–orbit coupling are our DFT code's without it, plus the changes that VASP finds in r²SCAN, since our DFT code can't add it with our PAW files that hold 4f electrons in the core."], "caution": "Some of these results are doubtful; see the notes after them.", "values": {"net_doping_per_cm3": [1e+18, 1e+19, 1e+20, 1e+21], "seebeck_coefficient_microvolt_per_K": {"300 K": [1, 1, -6, -19], "600 K": [9, 7, -9, -40], "900 K": [16, 14, -5, -58]}, "seebeck_coefficient_with_scattering_by_density_of_states_microvolt_per_K": {"300 K": [-4, -6, -19, -7], "600 K": [-7, -8, -20, -13], "900 K": [-8, -9, -19, -19]}, "seebeck_coefficient_by_axis_microvolt_per_K": {"a": {"300 K": [-36, -36, -32, -19], "600 K": [-46, -47, -53, -39], "900 K": [-42, -43, -57, -58]}, "c": {"300 K": [84, 85, 103, -33], "600 K": [124, 126, 142, -71], "900 K": [144, 145, 158, -65]}}, "conductivity_over_relaxation_time_1e18_per_ohm_m_s": {"300 K": [22, 22, 23, 61], "600 K": [25, 25, 25, 61], "900 K": [29, 29, 29, 61]}, "conductivity_over_relaxation_time_by_axis_1e18_per_ohm_m_s": {"a": {"300 K": [23, 23, 27, 90], "600 K": [25, 26, 29, 89], "900 K": [30, 30, 33, 88]}, "c": {"300 K": [21, 20, 13, 4.3], "600 K": [24, 23, 17, 5.1], "900 K": [28, 27, 21, 6.5]}}, "undoped_seebeck_coefficient_microvolt_per_K": {"300 K": 1, "600 K": 9, "900 K": 17}, "undoped_seebeck_coefficient_with_scattering_by_density_of_states_microvolt_per_K": {"300 K": -4, "600 K": -7, "900 K": -8}, "undoped_seebeck_coefficient_by_axis_microvolt_per_K": {"a": {"300 K": -36, "600 K": -46, "900 K": -42}, "c": {"300 K": 83, "600 K": 124, "900 K": 144}}, "undoped_conductivity_over_relaxation_time_1e18_per_ohm_m_s": {"300 K": 22, "600 K": 25, "900 K": 29}, "undoped_conductivity_over_relaxation_time_by_axis_1e18_per_ohm_m_s": {"a": {"300 K": 23, "600 K": 25, "900 K": 30}, "c": {"300 K": 21, "600 K": 24, "900 K": 28}}, "undoped_carriers_of_each_sign_per_cm3": {"300 K": 9.9e+19, "600 K": 1.3e+20, "900 K": 1.7e+20}, "fermi_level_above_the_conduction_band_bottom_eV": {"300 K": [0.13, 0.13, 0.16, 0.5], "600 K": [0.13, 0.13, 0.17, 0.5], "900 K": [0.13, 0.13, 0.17, 0.48]}, "conductivity_mass_in_electron_masses": {"300 K": [0.22, 0.22, 0.25, 0.46], "600 K": [0.27, 0.27, 0.29, 0.46], "900 K": [0.31, 0.32, 0.33, 0.46]}, "seebeck_mass_in_electron_masses": {"300 K": [0.53, 0.53, 0.49, 0.65], "600 K": [0.52, 0.52, 0.51, 0.67], "900 K": [0.54, 0.54, 0.54, 0.69]}, "highest_power_factor_over_relaxation_time_1e10_W_per_m_K2_s": {"300 K": 2.6, "600 K": 9.6, "900 K": 21}, "doping_at_that_power_factor_per_cm3": {"300 K": 6e+20, "600 K": 1e+21, "900 K": 1e+21}, "seebeck_coefficient_at_that_power_factor_microvolt_per_K": {"300 K": -26, "600 K": -40, "900 K": -58}, "overlap_of_these_bands_eV": 0.21}, "structure": {"origin_choice": 2, "cell": {"a": 4.705, "c": 9.347}, "sites": [["Nd", "2a", 0.75, 0.25, 0], ["Nd", "2c", 0.25, 0.25, 0.3262], ["Bi", "2c", 0.25, 0.25, 0.6942], ["N", "2c", 0.25, 0.25, 0.0826]], "relaxed_in": "r²SCAN+rVV10", "starting_structure": "a calculated one from the Materials Project"}, "ground_state": {"method": "r²SCAN+rVV10", "program": "our DFT code", "energy_above_hull_meV_per_atom": 10, "magnetic_order_without_4f_moments": "none"}, "notes_on_the_results": {"notes": ["The bands are r²SCAN's, corrected by a fit to HSE06's own levels at 89 k-points. Near the edges the fit misses a point that is left out of it by about 24 meV, on average.", "The bands have an overlap of 0.21 eV, against an overlap of 0.36 eV in r²SCAN. A narrow gap or an overlap can change much with the method, and these results with it. The 4f electrons of Nd are held in the core. That leaves out their moments, which would scatter the carriers, and their levels, which may lie in the gap and trap them.", "Within 0.3 eV of their bottom, the conduction bands have minima at Z (one valley) and at a point near k = (0.04, 0, 0.19) (8 valleys, 0.05 eV higher). Here k is in the reciprocal axes of the conventional cell. Near the valence band's top the fit misses one of HSE06's own levels by 61 meV. Near the conduction band's bottom the fit misses one of HSE06's own levels by 47 meV, so a valley there may be only the fit's, and the electrons' masses and coefficients may be well off. Valleys with a barrier of under 15 meV between them count as one.", "These bands leave out spin–orbit coupling, which our DFT code can't give with the PAW files that we made to hold 4f in the core. It would change the coefficient wherever it splits or moves a band's edge. In VASP's r²SCAN, the bands have an overlap of 0.29 eV with it, and an overlap of 0.34 eV without.", "If the real crystal has a gap, even HSE06 may leave it too narrow or closed, since the structure was relaxed without one, which can move the bonds that set it.", "The undoped crystal's own electrons and holes change the coefficient by 10 μV/K or more up to 10²⁰ per cm³ at 300 K, up to 10²⁰ at 600 K and up to 10²⁰ at 900 K, and the second set's often at heavier doping and lower temperature too. Those values, of which some even have their sign reversed, hang on the overlap, and on giving electrons and holes the same relaxation time.", "The undoped values hang on the overlap, and the coefficient above all on the assumption that electrons and holes have the same relaxation time. At 300, 600 and 900 K the two sets disagree even in its sign, so the bands alone don't settle it.", "The values without an axis are for grains of all orientations side by side. It can conduct under 5% as well along c as it does at best, so the coefficient there is of little use, and a few carriers of the other sign can set it.", "The highest power factor is sought among the dopings of 10¹⁷ to 10²¹ per cm³ that give the coefficient the carriers' own sign, and leave the Fermi level within 0.5 eV of the overlap. At 600 and 900 K it is still rising at one of those limits. At 300, 600 and 900 K its coefficient is under 100 μV/K in size, so the carriers' own conduction of heat would leave a poor thermoelectric.", "The remaining notes are on the crystal's structure and ground state.", "The ground state's bands, in r²SCAN+rVV10, touch or overlap only slightly, and that functional can close a real gap."]}, "run_times": {"this_property": ["Our DFT code, r²SCAN single point, 2 runs (8 atoms): 9 s (75 k-points) and 23 s (432 k-points) on 4 vCPUs (Intel Xeon).", "Our DFT code, r²SCAN single point with band energies, 4 runs (8 atoms): from 11 s (294 k-points, bands at 220 k-points) to 14 s (294 k-points, bands at 245 k-points) on 16 vCPUs (Intel Xeon), summing to 50 s.", "Our DFT code, r²SCAN single point with band energies, 7 runs (8 atoms): from 17 s (294 k-points, bands at 12 k-points) to 33 s (294 k-points, bands at 98 k-points) on 4 vCPUs (Intel Xeon), summing to 2.5 min.", "Gaussian-process model of a hybrid's correction to the bands, 5 runs: 2 s each on 4 vCPUs, summing to 10 s.", "Our DFT code, HSE06 single point with band energies, 4 runs (8 atoms, 75 k-points, light settings): from 4.1 min (bands at 18 k-points) to 8.3 min (bands at 23 k-points) on 16 vCPUs (Intel Xeon), summing to 22 min.", "BoltzTraP2, band interpolation and Boltzmann transport (8 atoms, 8 bands, 496 irreducible k-points): 9 s on 4 vCPUs (Intel Xeon).", "BoltzTraP2, band interpolation and search for valleys (8 atoms, 8 bands, 496 irreducible k-points): 11 s on 4 vCPUs (Intel Xeon).", "Together these used 6.3 vCPU-hours."]}}